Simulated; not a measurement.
{"formula": "CaMg4Si3", "space_group": "P4/mmm", "property": "Bader charges", "method": {"name": "r²SCAN, with Bader's analysis of the density", "program": "our DFT code", "known_error": "In our tests on over 100 crystals, our DFT code's and VASP's mean charges of an element differed by 0.01 e in the median, and by about 0.3 e at most, in perchlorates, where our DFT code's match a calculation with all the electrons."}, "notes": ["Sites are numbered by element in the order of the structure's list, and are given only where an element's atoms differ by 0.05 e or more.", "A Bader charge is not an oxidation state: in a salt it's usually smaller, and in an alloy it also counts how the atoms share the space.", "Our own script averages the atoms' charges, and gives any maximum of the density on a bond between two like atoms of a non-metal or metalloid to those atoms.", "Electrons between the atoms, as in an electride, count as an atom's unless the density has a maximum there."], "structure": {"cell": {"a": 4.436, "c": 8.668}, "sites": [["Ca", "1a", 0, 0, 0], ["Mg", "4i", 0, 0.5, 0.316], ["Si", "1b", 0, 0, 0.5], ["Si", "2h", 0.5, 0.5, 0.1374]], "relaxed_in": "r²SCAN", "starting_structure": "a calculated one from the Alexandria database"}, "values": {"mean_charges_e": {"Ca": 1.42, "Mg": 1.54, "Si": -2.52}, "charges_of_unlike_sites_e": {"Si1": -3.1, "Si2": -2.23}, "mean_basin_volumes_Å3": {"Ca": 15.6, "Mg": 7.0, "Si": 42.4}}, "ground_state": {"method": "r²SCAN", "program": "our DFT code", "energy_above_hull_meV_per_atom": 23, "magnetic_order": "none"}, "run_times": {"this_property": ["Our DFT code, r²SCAN single point with Bader charges (8 atoms, 512 k-points): 11 s on 4 vCPUs (AMD EPYC)."]}}